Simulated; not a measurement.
{"formula": "C11H6Li2N6O", "space_group": "Ima2", "property": "relaxed structure and formation energy", "method": {"name": "r²SCAN+rVV10", "program": "dft", "known_error": "On molecular and organic crystals with hydrogen in our tests, none with a Hubbard U, it put 14 formation energies 0.1 eV per atom below their measured enthalpies, and made volumes 5% too small, on average. Its competing phases and elements may have used any of our builds. Put on one zero, their energies agreed within 0.13 meV per atom in nine of ten, but about one magnetic run in fifty ended in another state."}, "notes": ["A learned potential took the relaxation's first steps, and DFT finished it. No distortion of lower symmetry was looked for, except any that an order of spins or orbitals brings, so the crystal may be unstable against one.", "The hull is built from a list of measured and predicted phases of these elements, in the same method. Most of those were relaxed by a learned potential and then loosely by DFT, which in a few left the potential's cell as it was.", "The formation energy leaves out zero-point energy, which matters with so much hydrogen.", "An organic compound can lie far above the hull and still keep, since its bonds change only over high barriers.", "The groups are judged by their atoms' distances, and leave out bonds to metals.", "A label such as Li1 counts that element's sites, in the structure's order.", "The formation energy is relative to bcc Li, graphite, O₂ molecules, N₂ molecules and H₂ molecules.", "Our list of phases has no other structure of this formula, so none was compared.", "The gap in r²SCAN+rVV10 is typically 20 to 30% too narrow, by our tests."], "values": {"formation_energy_eV_per_atom": -0.067, "energy_above_hull_meV_per_atom": 317, "cohesive_energy_eV_per_atom": 5.21, "band_gap_eV": 3.14, "gap_is_direct": false, "least_direct_gap_eV": 3.16, "density_g_per_cm3": 1.27, "volume_Å3_per_atom": 12.65, "magnetic_order": "none", "covalent_groups_of_non_metals_per_formula_unit": {"C3H6O": 1, "C4N3": 2}, "dimensions_of_bonding": 3, "is_polar": true, "nearest_neighbours_Å": {"C–H": 1.09, "C–N": 1.16, "C–O": 1.23, "C–C": 1.39, "Li–N": 1.97}, "neighbours": {"Li1 and Li2": "3 N at 1.97 to 2.00 Å and 1 O at 2.00 to 2.08 Å [LiN₃O tetrahedron, angles 100 to 125°]", "C1": "1 O at 1.23 Å and 2 C at 1.49 and 1.50 Å", "C2 and C5": "3 H at 1.09 Å and 1 C at 1.49 to 1.50 Å", "C3, C4, C8 and C9": "1 N at 1.16 Å and 1 C at 1.39 to 1.40 Å (N–C–C 179 to 180°)", "C6 and C7": "3 C at 1.39 to 1.40 Å", "O": "1 C at 1.23 Å and 2 Li at 2.00 and 2.08 Å", "N1, N2, N3 and N4": "1 C at 1.16 Å and 1 Li at 1.97 to 2.00 Å", "H1, H2, H3 and H4": "1 C at 1.09 Å"}, "shortest_distances_of_other_pairs_Å": {"Li–Li": 3.05}, "lowest_mixture_of_other_formulas": [{"formula": "C3H6N6", "space_group": "P2_1/c", "share_of_atoms": 0.385, "formation_energy_eV_per_atom": -0.23}, {"formula": "C", "share_of_atoms": 0.308}, {"formula": "Li2CN2", "space_group": "I4/mmm", "share_of_atoms": 0.128, "formation_energy_eV_per_atom": -0.778, "structure_is_from": "the Materials Project"}, {"formula": "NH3", "space_group": "P2_13", "share_of_atoms": 0.103, "formation_energy_eV_per_atom": -0.365, "structure_is_from": "the Materials Project"}, {"formula": "Li2CO3", "space_group": "C2/c", "share_of_atoms": 0.077, "formation_energy_eV_per_atom": -2.05, "structure_is_from": "the Materials Project"}], "energy_above_that_mixture_meV_per_atom": 317}, "structure": {"cell": {"a": 7.938, "b": 11.326, "c": 14.631}, "sites": [["Li", "4b", 0.25, 0.1838, 0], ["Li", "4b", 0.25, 0.2161, 0.3062], ["C", "4b", 0.25, 0.0291, 0.8247], ["C", "4b", 0.25, 0.0209, 0.7225], ["C", "4b", 0.25, 0.5244, 0.9147], ["C", "4b", 0.25, 0.5353, 0.63], ["C", "4b", 0.25, 0.5847, 0.3754], ["C", "4b", 0.25, 0.6364, 0.6845], ["C", "4b", 0.25, 0.6293, 0.9653], ["C", "8c", 0.0977, 0.6827, 0.7156], ["C", "8c", 0.097, 0.6834, 0.9873], ["O", "4b", 0.25, 0.1244, 0.8652], ["N", "4b", 0.25, 0.0483, 0.0844], ["N", "4b", 0.25, 0.0624, 0.3727], ["N", "8c", 0.0292, 0.221, 0.2415], ["N", "8c", 0.0309, 0.2283, 0.5036], ["H", "4b", 0.25, 0.1066, 0.6893], ["H", "4b", 0.25, 0.5705, 0.4488], ["H", "8c", 0.14, 0.6368, 0.3551], ["H", "8c", 0.1407, 0.5308, 0.2007]], "relaxed_in": "r²SCAN+rVV10", "before_relaxation": {"source": "a calculated one from the Materials Cloud three-dimensional crystals database, as copied in the data set Massive Atomic Diversity", "space_group": "Ima2", "cell": {"a": 7.939, "b": 11.318, "c": 15.703}, "sites": [["Li", "4b", 0.25, 0.1691, 0], ["Li", "4b", 0.25, 0.1996, 0.3223], ["C", "4b", 0.25, 0.0412, 0.8279], ["C", "4b", 0.25, 0.0435, 0.7328], ["C", "4b", 0.25, 0.5334, 0.9325], ["C", "4b", 0.25, 0.5438, 0.6278], ["C", "4b", 0.25, 0.5764, 0.37], ["C", "4b", 0.25, 0.6266, 0.6939], ["C", "4b", 0.25, 0.6417, 0.9757], ["C", "8c", 0.0972, 0.6645, 0.7288], ["C", "8c", 0.0972, 0.6977, 0.9942], ["O", "4b", 0.25, 0.1336, 0.8703], ["N", "4b", 0.25, 0.0258, 0.0729], ["N", "4b", 0.25, 0.0566, 0.3963], ["N", "8c", 0.0307, 0.1959, 0.2579], ["N", "8c", 0.0312, 0.2443, 0.5083], ["H", "4b", 0.25, 0.1335, 0.707], ["H", "4b", 0.25, 0.5678, 0.4397], ["H", "8c", 0.1394, 0.628, 0.3489], ["H", "8c", 0.14, 0.506, 0.2088]]}}, "notes_on_the_results": {"notes": ["Through its 1 O and 3 N, each Li shares a corner with 1 Li (Li–O–Li 97°). That count leaves out C.", "No moments survive from a start with parallel spins.", "The band gap is indirect, from Γ to the zone-boundary point k = (0, 0, 1). The least direct gap lies at the zone-boundary point k = (0, 0, 1). Here k is in the reciprocal axes of the conventional cell."]}, "run_times": {"relaxation_and_ground_state": ["The learned potential PET-MAD, first guess at the structure, which DFT may not use (52 atoms): 26 s on 4 vCPUs (AMD EPYC).", "r²SCAN+rVV10 single point, 2 runs (52 atoms): 16 s (16 k-points, spin-polarised) and 19 s (72 k-points) on 16 vCPUs (AMD EPYC).", "r²SCAN+rVV10 relaxation, 2 runs (52 atoms): 14 s (3×3×3 k-mesh, 2 steps) and 21 s (16 k-points, 9 steps) on 16 vCPUs (AMD EPYC).", "r²SCAN+rVV10 single point with band energies, 2 runs (52 atoms, 3×3×3 k-mesh): 13 s (bands at 9 k-points) and 26 s (bands at 35 k-points) on 16 vCPUs (AMD EPYC).", "Together these used 31 vCPU-minutes."]}}